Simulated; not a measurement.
{"material": "Ir(111) on WSi₂(110) (molybdenum disilicide structure)", "family": "metal films on ceramics with which they would react", "design": {"metal": "Ir(111)", "substrate": "WSi2(110)"}, "interface": "Ir(111) on WSi₂(110) (molybdenum disilicide structure)", "metal_structure": "fcc", "model": "A clean film on a clean face, at 0 K. It is strained to a common cell with at least six of its atoms to a layer, and never to a smaller one or a multiple of that, even where the two lattices match, so it usually meets the face at many different sites. The work of adhesion is the work to part them, or twice the metal's surface energy if that is less. The contact angle follows from it by the Young–Dupré equation.", "method": "r²SCAN+rVV10 with PAW at 450 eV, in the DFT code. The learned potential PET-MAD searched for the face's reconstruction and the film's placing, and DFT relaxed the lowest that it found, with the ceramic's lower half held and the film's outer layers rigid. There is no dipole correction. Each material's crystal and surface energy, and an insulator's band edges, were calculated once beforehand, and aren't among this design's timed runs.", "check_against_measurements": {"summary": "This method failed its check. On 45 pairs that would react, changes in the work of adhesion were 1.3 J/m² from those of liquid drops, mostly read at second hand, where 0.45 was allowed and predicting none gives 0.94. Under half of the large changes had the right sign. The drops' works were divided by 0.78, for temperature. A real drop lies on the products of its reaction, while this film lies on the unreacted crystal. The angle was not scored, and the height and any barrier are unchecked.", "properties": {}}, "work_of_adhesion_J_per_m2": 5.2, "work_to_part_J_per_m2": 5.2, "work_to_part_before_sides_relax_J_per_m2": 5.71, "work_to_part_by_PET_MAD_J_per_m2": 4.24, "given_back_as_sides_relax_J_per_m2": {"film": 0.36, "ceramic": 0.14}, "contact_angle_degrees": 38, "metal_surface_energy_J_per_m2": 2.91, "ceramic_surface_energy_mean_of_both_faces_J_per_m2": 2.69, "first_layer_above_highest_ceramic_atom_angstrom": 2.01, "first_layer_to_nearest_ceramic_atom": {"Ir–W": {"least_angstrom": 2.66, "mean_angstrom": 2.76, "film_atoms": 17, "film_atoms_near_the_least": 17, "near_means_within_angstrom": 0.35}, "Ir–Si": {"least_angstrom": 2.36, "mean_angstrom": 2.54, "film_atoms": 17, "film_atoms_near_the_least": 15, "near_means_within_angstrom": 0.35}}, "in_the_top_angstrom_of_a_cell_of_the_bare_face": "2 Si and 1 W", "area_angstrom2": 106.0, "film_principal_strains": [0.046, -0.0635], "angle_as_laid_between_film_shortest_in_plane_bond_and_face_shortest_repeat_degrees": 24.5, "k_mesh": [6, 1, 1], "crystals": ["WSi₂ is indexed in I4/mmm, with a = 3.205 Å, c = 7.796 Å, as DFT relaxed it. It started from the Crystallography Open Database's entry 1532195, which PET-MAD relaxed first."], "structure_relaxed_by_PET_MAD": {"cell_angstrom": [[4.509, 0.0, 0.0], [-0.146, 23.512, 0.0], [0.0, 0.0, 26.759]], "elements": ["W", "W", "W", "W", "W", "W", "Si", "Si", "Si", "Si", "Si", "Si", "Si", "Si", "Si", "Si", "Si", "Si", "W", "W", "W", "W", "W", "W", "Si", "Si", "Si", "Si", "Si", "Si", "Si", "Si", "Si", "Si", "Si", "Si", "W", "W", "W", "W", "W", "W", "Si", "Si", "Si", "Si", "Si", "Si", "Si", "Si", "Si", "Si", "Si", "Si", "W", "W", "W", "W", "W", "W", "Si", "Si", "Si", "Si", "Si", "Si", "Si", "Si", "Si", "Si", "Si", "Si", "Ir", "Ir", "Ir", "Ir", "Ir", "Ir", "Ir", "Ir", "Ir", "Ir", "Ir", "Ir", "Ir", "Ir", "Ir", "Ir", "Ir", "Ir", "Ir", "Ir", "Ir", "Ir", "Ir", "Ir", "Ir", "Ir", "Ir", "Ir", "Ir", "Ir", "Ir", "Ir", "Ir", "Ir", "Ir", "Ir", "Ir", "Ir", "Ir", "Ir", "Ir", "Ir", "Ir", "Ir", "Ir", "Ir", "Ir", "Ir", "Ir", "Ir", "Ir", "Ir", "Ir", "Ir", "Ir", "Ir", "Ir", "Ir", "Ir", "Ir", "Ir", "Ir", "Ir", "Ir", "Ir", "Ir", "Ir", "Ir"], "positions_angstrom": [[3.272, 17.633, 5.678], [0.994, 21.552, 5.678], [3.321, 9.796, 5.678], [1.042, 13.714, 5.678], [3.37, 1.958, 5.678], [1.091, 5.877, 5.678], [1.045, 18.96, 5.501], [3.275, 22.879, 5.501], [1.094, 11.122, 5.501], [3.324, 15.041, 5.501], [1.142, 3.285, 5.501], [3.372, 7.204, 5.501], [0.99, 16.307, 5.5], [3.22, 20.225, 5.5], [1.039, 8.469, 5.5], [3.269, 12.388, 5.5], [1.088, 0.632, 5.5], [3.318, 4.55, 5.5], [-0.097, 15.675, 7.82], [2.133, 19.594, 7.82], [-0.049, 7.838, 7.82], [2.181, 11.756, 7.82], [0.0, 0.0, 7.82], [2.23, 3.919, 7.82], [2.159, 16.987, 7.82], [-0.12, 20.906, 7.82], [2.208, 9.15, 7.82], [-0.071, 13.068, 7.82], [2.256, 1.312, 7.82], [-0.023, 5.231, 7.82], [4.386, 18.282, 7.82], [2.107, 22.201, 7.82], [4.434, 10.444, 7.82], [2.155, 14.363, 7.82], [4.483, 2.607, 7.82], [2.204, 6.526, 7.82], [3.287, 17.626, 10.068], [0.999, 21.547, 10.076], [3.308, 9.806, 10.078], [1.038, 13.72, 10.072], [3.364, 1.958, 10.09], [1.077, 5.887, 10.088], [1.024, 18.937, 10.054], [3.248, 22.853, 10.063], [1.051, 11.1, 10.067], [3.299, 15.024, 10.064], [1.109, 3.274, 10.085], [3.319, 7.196, 10.079], [1.028, 16.323, 10.063], [3.275, 20.24, 10.062], [1.063, 8.494, 10.076], [3.298, 12.405, 10.056], [1.115, 0.642, 10.083], [3.337, 4.578, 10.075], [-0.089, 15.679, 12.297], [2.16, 19.57, 12.238], [-0.075, 7.864, 12.272], [2.184, 11.764, 12.256], [-0.186, 23.487, 12.298], [2.25, 3.919, 12.311], [2.213, 16.904, 12.301], [-0.092, 20.835, 12.467], [2.132, 9.203, 12.393], [-0.05, 12.986, 12.308], [2.202, 1.351, 12.348], [-0.115, 5.346, 12.293], [4.418, 18.319, 12.341], [2.191, 22.066, 12.278], [4.412, 10.505, 12.4], [2.119, 14.446, 12.306], [4.532, 2.524, 12.341], [2.173, 6.586, 12.512], [6.414, 23.387, 14.21], [4.02, 22.024, 14.645], [6.61, 26.104, 14.676], [4.261, 24.754, 14.674], [6.85, 28.842, 14.664], [4.476, 27.486, 14.208], [2.622, 31.639, 14.512], [4.733, 30.209, 14.625], [2.838, 34.381, 14.628], [4.958, 32.985, 14.505], [3.074, 37.17, 14.229], [5.206, 35.784, 14.635], [3.253, 39.912, 14.686], [5.426, 38.518, 14.672], [3.498, 42.653, 14.616], [5.648, 41.302, 14.283], [5.911, 44.091, 14.602], [3.317, 23.358, 16.843], [5.471, 22.004, 16.866], [3.593, 26.149, 16.864], [5.712, 24.742, 16.871], [3.837, 28.881, 16.854], [5.952, 27.504, 16.863], [4.096, 31.66, 16.855], [6.224, 30.287, 16.858], [4.352, 34.434, 16.858], [6.467, 33.03, 16.829], [4.582, 37.191, 16.849], [6.739, 35.829, 16.833], [4.839, 39.981, 16.833], [2.461, 38.576, 16.864], [5.073, 42.725, 16.825], [2.697, 41.362, 16.87], [2.93, 44.113, 16.842], [4.872, 23.396, 19.046], [2.493, 22.012, 19.046], [5.12, 26.162, 19.046], [2.741, 24.779, 19.046], [5.368, 28.928, 19.046], [2.99, 27.545, 19.046], [5.616, 31.694, 19.046], [3.238, 30.311, 19.046], [5.864, 34.46, 19.046], [3.486, 33.077, 19.046], [6.112, 37.226, 19.046], [3.734, 35.843, 19.046], [6.36, 39.993, 19.046], [3.982, 38.61, 19.046], [6.608, 42.759, 19.046], [4.23, 41.376, 19.046], [4.478, 44.142, 19.046], [6.375, 23.396, 21.26], [3.996, 22.012, 21.26], [6.623, 26.162, 21.26], [4.244, 24.779, 21.26], [6.871, 28.928, 21.26], [4.492, 27.545, 21.26], [2.61, 31.694, 21.26], [4.74, 30.311, 21.26], [2.858, 34.46, 21.26], [4.988, 33.077, 21.26], [3.106, 37.226, 21.26], [5.236, 35.843, 21.26], [3.354, 39.993, 21.26], [5.484, 38.61, 21.26], [3.602, 42.759, 21.26], [5.733, 41.376, 21.26], [5.981, 44.142, 21.26]]}, "structure_relaxed_by_DFT": {"cell_angstrom": [[4.509, 0.0, 0.0], [-0.146, 23.512, 0.0], [0.0, 0.0, 26.759]], "elements": ["W", "W", "W", "W", "W", "W", "Si", "Si", "Si", "Si", "Si", "Si", "Si", "Si", "Si", "Si", "Si", "Si", "W", "W", "W", "W", "W", "W", "Si", "Si", "Si", "Si", "Si", "Si", "Si", "Si", "Si", "Si", "Si", "Si", "W", "W", "W", "W", "W", "W", "Si", "Si", "Si", "Si", "Si", "Si", "Si", "Si", "Si", "Si", "Si", "Si", "W", "W", "W", "W", "W", "W", "Si", "Si", "Si", "Si", "Si", "Si", "Si", "Si", "Si", "Si", "Si", "Si", "Ir", "Ir", "Ir", "Ir", "Ir", "Ir", "Ir", "Ir", "Ir", "Ir", "Ir", "Ir", "Ir", "Ir", "Ir", "Ir", "Ir", "Ir", "Ir", "Ir", "Ir", "Ir", "Ir", "Ir", "Ir", "Ir", "Ir", "Ir", "Ir", "Ir", "Ir", "Ir", "Ir", "Ir", "Ir", "Ir", "Ir", "Ir", "Ir", "Ir", "Ir", "Ir", "Ir", "Ir", "Ir", "Ir", "Ir", "Ir", "Ir", "Ir", "Ir", "Ir", "Ir", "Ir", "Ir", "Ir", "Ir", "Ir", "Ir", "Ir", "Ir", "Ir", "Ir", "Ir", "Ir", "Ir", "Ir", "Ir"], "positions_angstrom": [[3.272, 17.633, 5.678], [0.994, 21.552, 5.678], [3.321, 9.796, 5.678], [1.042, 13.714, 5.678], [3.37, 1.958, 5.678], [1.091, 5.877, 5.678], [1.045, 18.96, 5.501], [3.275, 22.879, 5.501], [1.094, 11.122, 5.501], [3.324, 15.041, 5.501], [1.142, 3.285, 5.501], [3.372, 7.204, 5.501], [0.99, 16.307, 5.5], [3.22, 20.225, 5.5], [1.039, 8.469, 5.5], [3.269, 12.388, 5.5], [1.088, 0.632, 5.5], [3.318, 4.55, 5.5], [-0.097, 15.675, 7.82], [2.133, 19.594, 7.82], [-0.049, 7.838, 7.82], [2.181, 11.756, 7.82], [0.0, 0.0, 7.82], [2.23, 3.919, 7.82], [2.159, 16.987, 7.82], [-0.12, 20.906, 7.82], [2.208, 9.15, 7.82], [-0.071, 13.068, 7.82], [2.256, 1.312, 7.82], [-0.023, 5.231, 7.82], [4.386, 18.282, 7.82], [2.107, 22.201, 7.82], [4.434, 10.444, 7.82], [2.155, 14.363, 7.82], [4.483, 2.607, 7.82], [2.204, 6.526, 7.82], [3.281, 17.608, 10.085], [1.009, 21.534, 10.095], [3.308, 9.819, 10.078], [1.037, 13.715, 10.071], [3.371, 1.956, 10.111], [1.075, 5.892, 10.089], [1.016, 18.924, 10.083], [3.252, 22.844, 10.09], [1.055, 11.103, 10.066], [3.286, 15.01, 10.058], [1.108, 3.286, 10.096], [3.315, 7.21, 10.082], [1.024, 16.323, 10.067], [3.276, 20.218, 10.078], [1.065, 8.505, 10.085], [3.298, 12.417, 10.06], [1.123, 0.631, 10.094], [3.341, 4.583, 10.088], [-0.138, 15.65, 12.271], [2.147, 19.558, 12.27], [-0.067, 7.87, 12.268], [2.204, 11.773, 12.264], [-0.174, 23.499, 12.318], [2.257, 3.935, 12.321], [2.165, 16.915, 12.391], [-0.093, 20.815, 12.517], [2.144, 9.207, 12.423], [-0.031, 12.984, 12.317], [2.208, 1.369, 12.362], [-0.112, 5.373, 12.313], [4.428, 18.236, 12.421], [2.192, 22.063, 12.328], [4.412, 10.513, 12.39], [2.093, 14.445, 12.306], [4.532, 2.548, 12.367], [2.171, 6.618, 12.525], [6.429, 23.427, 14.233], [4.049, 22.081, 14.649], [6.636, 26.159, 14.678], [4.285, 24.8, 14.669], [6.872, 28.879, 14.654], [4.511, 27.533, 14.225], [2.676, 31.678, 14.541], [4.78, 30.282, 14.646], [2.887, 34.453, 14.66], [4.984, 33.012, 14.439], [3.112, 37.22, 14.222], [5.263, 35.837, 14.627], [3.339, 39.991, 14.645], [5.482, 38.624, 14.636], [3.58, 42.783, 14.566], [5.77, 41.458, 14.434], [5.979, 44.174, 14.633], [3.383, 23.426, 16.848], [5.528, 22.07, 16.852], [3.653, 26.209, 16.843], [5.764, 24.795, 16.866], [3.888, 28.932, 16.85], [6.012, 27.558, 16.86], [4.155, 31.713, 16.841], [6.286, 30.339, 16.847], [4.414, 34.493, 16.847], [6.521, 33.086, 16.832], [4.642, 37.255, 16.834], [6.784, 35.868, 16.818], [4.88, 40.017, 16.822], [2.519, 38.639, 16.837], [5.133, 42.796, 16.826], [2.755, 41.422, 16.851], [2.987, 44.17, 16.846], [4.94, 23.479, 19.038], [2.562, 22.096, 19.038], [5.188, 26.245, 19.038], [2.81, 24.862, 19.038], [5.436, 29.011, 19.038], [3.058, 27.628, 19.038], [5.685, 31.777, 19.038], [3.306, 30.394, 19.038], [5.933, 34.543, 19.038], [3.554, 33.16, 19.038], [6.181, 37.31, 19.038], [3.802, 35.926, 19.038], [6.429, 40.076, 19.038], [4.05, 38.693, 19.038], [6.677, 42.842, 19.038], [4.298, 41.459, 19.038], [4.546, 44.225, 19.038], [6.443, 23.479, 21.252], [4.065, 22.096, 21.252], [6.691, 26.245, 21.252], [4.313, 24.862, 21.252], [6.939, 29.011, 21.252], [4.561, 27.628, 21.252], [2.679, 31.777, 21.252], [4.809, 30.394, 21.252], [2.927, 34.543, 21.252], [5.057, 33.16, 21.252], [3.175, 37.31, 21.252], [5.305, 35.926, 21.252], [3.423, 40.076, 21.252], [5.553, 38.693, 21.252], [3.671, 42.842, 21.252], [5.801, 41.459, 21.252], [6.049, 44.225, 21.252]]}, "notes_on_the_results": {"warnings": ["By PET-MAD's energies of known phases, these two would react, by 0.43 eV an atom. This is their contact before any new phase has grown."]}, "run_times": ["search of a film's placings with PET-MAD (140 atoms): 114 s on 16 vCPUs (AMD EPYC).", "r²SCAN+rVV10 relaxation of a slab, 5 runs (68 to 140 atoms): 60 to 629 s each on 16 vCPUs (AMD EPYC, Intel Xeon)."]}